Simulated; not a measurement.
{"formula": "CuWO3F2", "space_group": "P2_1/m", "property": "vacancy", "of": {"defect": "O vacancy", "site": ["O", "4f", 0.1244, 0.1094, 0.3082], "ends_as": "F on O's site beside a vacancy of F", "charge": 0}, "method": {"name": "r²SCAN supercell, relaxed in a fixed cell", "program": "dft", "known_error": "In 25 pure metals the vacancy's energy was 0.3 eV from the measured one on average and up to 1.1 eV off, and O's in twelve oxides 0.8 eV and up to 1.9; no alloy or metallic compound was checked, and of magnetic compounds only two oxides, whose O vacancies were 0.3 and 0.9 eV too high."}, "notes": ["It is in an antiferromagnetic supercell of 84 atoms that repeats every 10.3 Å.", "In the compound the chemical potential of O is at most its element's, and wherever it is lower, the vacancy costs less by as much.", "Only the neutral defect was calculated, though in a crystal with a gap a charged one may cost less.", "An element's sites are numbered in the order in which the structure lists them.", "The values leave out spin–orbit coupling.", "The remaining notes are on the crystal's structure and ground state.", "r²SCAN can choose the wrong magnetic order, or give one to a crystal that really has none."], "caution": "The crystal's structure or ground state is in some doubt; see the notes after the results.", "structure": {"cell": {"a": 3.689, "b": 9.606, "c": 5.218, "beta": 106.07}, "sites": [["Cu", "2a", 0, 0, 0], ["W", "2e", 0.2139, 0.25, 0.5307], ["O", "2e", 0.7445, 0.25, 0.6149], ["O", "4f", 0.1244, 0.1094, 0.3082], ["F", "4f", 0.3418, 0.1104, 0.8561]], "relaxed_in": "r²SCAN", "starting_structure": "a calculated one from the Materials Project"}, "values": {"formation_energy_with_its_atom_put_in_its_element_eV": 3.15, "the_same_with_no_atom_moved_eV": 5.62, "element_as": "O₂ molecules", "change_of_net_moment_muB": null}, "ground_state": {"method": "r²SCAN", "program": "dft", "energy_above_hull_meV_per_atom": 0, "magnetic_order": "antiferromagnetic"}, "notes_on_the_results": {"notes": ["Of the sites that DFT relaxed, the cheapest is O2.", "Relaxing moves the nearest atoms: 1 W by 0.19 Å outwards; 1 Cu by 0.11 Å outwards. One F atom moves into the empty site and leaves its own, so the defect is an antisite beside a vacancy of F. The distances that shorten by 0.4 Å or more, to under 3.6 Å, are 1 Cu–F from 4.42 to 1.98 Å, 1 Cu–O from 3.11 to 2.68 Å, 1 F–O from 3.85 to 2.78 Å, 1 F–F from 4.41 to 2.69 Å, 1 F–F from 5.22 to 2.71 Å, 1 F–F from 4.70 to 3.12 Å and 2 more, which may include new bonds.", "It has a net moment of 0.94 μB. This cell's electrons don't divide between the spins in whole numbers, as a lone defect's would, so its moment is unsure. The crystal's gap in r²SCAN is 1.91 eV, and the vacancy leaves 9.0 electrons in it, about 0.5 eV above the valence band, and 2.0 electrons in levels about 0.2 eV under the conduction band. Its empty levels lie down to about 0.1 eV under the conduction band, and further filled levels lie up to about 0.3 eV above the valence band. In so small a cell, the vacancy's energy can lie 0.5 eV from a lone one's.", "A learned potential (PET-OMat) gave DFT its first guesses. It also pushed the atoms around this vacancy to look for other minima, and the lowest that it reached in that way led DFT to the form that counts. Such a search can miss a still lower one. Also relaxed: O1, 0.09 eV higher (its largest move is F's 2.70 Å, its shortest new contact is F–W at 2.04 Å and its highest filled level lies about 1.8 eV above the valence band); O2 from its first guess, 0.93 eV higher (its largest move is O's 0.93 Å, its shortest new contact is Cu–F at 2.14 Å and its highest filled level lies about 1.8 eV above the valence band).", "The remaining notes are on the crystal's structure and ground state.", "Without a U, the gap in r²SCAN of a compound with moments on an open d shell can be several times too narrow."]}, "run_times": {"this_property": ["The learned potential PET-OMat, relaxations of a supercell with a vacancy (83 atoms, 2 defect positions): 3.6 min on 16 vCPUs (Intel Xeon).", "r²SCAN relaxation in a fixed cell, 7 runs (8 k-points, spin-polarised): from 93 s (84 atoms, 6 steps) to 4.4 min (83 atoms, 21 steps) on 16 vCPUs (AMD EPYC), summing to 17 min.", "r²SCAN single point, 14 runs (spin-polarised): from 15 s (28 atoms, 54 k-points) to 2.0 min (83 atoms, 18 k-points) on 16 vCPUs (AMD EPYC), summing to 15 min.", "r²SCAN single point (28 atoms, 24 k-points, spin-polarised): 25 s on 4 vCPUs (AMD EPYC).", "Together these used 9.6 vCPU-hours.", "Its runs, timed or not, include those on the perfect crystal, but not any shared ones behind its element's energy."]}}